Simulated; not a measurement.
{"formula": "Sr2GaTiS5", "space_group": "Cmc2_1", "property": "effective masses", "method": {"name": "r²SCAN without spin–orbit coupling or phonons, as the bare bands' conductivity masses, averaged over each edge's carriers at 300 K", "program": "The DFT code and BoltzTraP2 26.3.1"}, "notes": ["A carrier's mass is the harmonic mean over directions.", "The distance to the next band is the least at one k-point, among the states within 0.1 eV of the edge.", "The moments are held in their order, which a real crystal may have lost at 300 K. Another order, even of nearly the same energy, can halve or double a heavy mass.", "Values are capped at 50 mₑ. A heavier mass is only rough, and the interpolation's noise can make it far too light.", "Coordinates of k are in the reciprocal axes of the conventional cell.", "The remaining notes are on the crystal's structure and ground state.", "r²SCAN can choose the wrong magnetic order, or give one to a crystal that really has none."], "caution": "Some of these results are doubtful; see the notes after them.", "structure": {"cell": {"a": 3.86, "b": 17.208, "c": 12.13}, "sites": [["Sr", "4a", 0, 0.1195, 0], ["Sr", "4a", 0, 0.1333, 0.3757], ["Ga", "4a", 0, 0.4387, 0.2493], ["Ti", "4a", 0, 0.2136, 0.6626], ["S", "4a", 0, 0.0539, 0.6434], ["S", "4a", 0, 0.2921, 0.0325], ["S", "4a", 0, 0.3106, 0.3075], ["S", "4a", 0, 0.3495, 0.6829], ["S", "4a", 0, 0.5013, 0.4089]], "relaxed_in": "r²SCAN", "starting_structure": "a calculated one from the Alexandria database"}, "values": {"electron_mass_mₑ": 28, "electron_masses_by_direction_mₑ": {"along a": 11, "along b": "over 50", "along c": "over 50"}, "electron_density_of_states_mass_mₑ": 13, "effective_density_of_conduction_states_at_300_K_per_cm3": 1.2e+21, "conduction_bottom_at": "near k = (0.46, 1, 0.5)", "distance_to_the_next_conduction_band_of_its_spin_eV": 0.21, "hole_mass_mₑ": 14, "hole_masses_by_direction_mₑ": {"along a": 4.7, "along c": "over 50", "along b": "over 50"}, "hole_density_of_states_mass_mₑ": 16, "effective_density_of_valence_states_at_300_K_per_cm3": 1.5e+21, "valence_top_at": "near k = (0.37, 0.03, 0.02)", "distance_to_the_next_valence_band_of_its_spin_eV": 1.7}, "ground_state": {"method": "r²SCAN", "program": "dft", "energy_above_hull_meV_per_atom": 42, "magnetic_order": "antiferromagnetic"}, "notes_on_the_results": {"notes": ["Electrons, whose edge lies at a point near k = (0.46, 1, 0.5): 10.7 mₑ along a, 150 along b and 170 along c, with a harmonic mean of 28.3. Their density-of-states mass, with all bands and valleys, is 13.0 mₑ. At the edge's own wavevector, the next band of its spin lies 0.24 eV higher. Among the states within 0.1 eV of the edge, that vertical distance falls to about 0.21 eV.", "Holes, whose edge lies at a point near k = (0.37, 0.03, 0.02): 4.73 mₑ along a, 690 along c and 3100 along b, with a harmonic mean of 14.1. Their density-of-states mass, with all bands and valleys, is 15.6 mₑ. At the edge's own wavevector, the next band of its spin lies 2.03 eV lower. Among the states within 0.1 eV of the edge, that vertical distance falls to about 1.70 eV.", "HSE06 puts the conduction bottom at Γ, so the electrons' masses may differ from these.", "HSE06 puts the valence top near k = (0.3, 0.5, 0.5), so the holes' masses may differ from these.", "The gap of these bands, 0.67 eV, is well under HSE06's, 2.25, but HSE06 can overstate the gaps of such compounds, so either may be the nearer.", "The remaining notes are on the crystal's structure and ground state.", "Without a U, the gap in r²SCAN of a compound with moments on an open d shell can be several times too narrow."], "on_the_method": {"known_error": "We have no test on magnets or on bands as narrow as its electrons' and holes', whose masses depend strongly on the functional, and whose real carriers often hop as small polarons."}}, "run_times": {"this_property": ["r²SCAN single point with band energies, 6 runs (18 atoms, 144 k-points, spin-polarised): from 40 s (bands at 1 k-point) to 2.0 min (bands at 320 k-points) on 16 vCPUs (AMD EPYC), summing to 8.3 min.", "BoltzTraP2, band interpolation and Boltzmann transport (18 atoms, 8 bands, 330 irreducible k-points): 4 s on 4 vCPUs (AMD EPYC).", "Together these used 2.2 vCPU-hours."]}}